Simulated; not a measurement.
{"formula": "Ca3Ga3TaSi2O14", "space_group": "P321", "property": "band gap under pressure", "method": {"name": "r²SCAN, from cells of slightly less and more volume with the shape and atoms relaxed, at 0 K", "program": "dft", "known_error": "In our tests of r²SCAN on nine mostly stiff crystals without moments, the gap's dE/d ln V was on average 1.0 eV from the measured one and its dE/dP 7 meV per GPa, though a soft crystal's error per GPa can be many times that."}, "notes": ["The slopes leave out spin–orbit coupling, which can change them.", "The remaining notes are on the crystal's structure and ground state.", "In a wide-gap oxide of Ti, V, Nb, Ta, Mo or W, the gap in r²SCAN is typically 0 to 15% below the measured edge of absorption, by our tests."], "caution": "Some of these results are doubtful; see the notes after them.", "structure": {"cell": {"a": 8.105, "c": 4.978}, "sites": [["Ca", "3e", 0.4235, 0, 0], ["Ga", "3f", 0.7448, 0, 0.5], ["Ta", "1a", 0, 0, 0], ["Si", "2d", "1/3", "2/3", 0.5511], ["O", "2d", "1/3", "2/3", 0.2304], ["O", "6g", 0.0846, 0.2252, 0.2361], ["O", "6g", 0.1554, 0.679, 0.6903]], "relaxed_in": "r²SCAN", "starting_structure": "a measured one from the Crystallography Open Database"}, "values": {"gap_slope_with_pressure_meV_per_GPa": 34.3, "gap_slope_with_log_volume_eV": -3.81, "least_direct_gap_slope_with_log_volume_eV": null, "hydrostatic_bulk_modulus_GPa": 111}, "ground_state": {"method": "r²SCAN", "program": "dft", "energy_above_hull_meV_per_atom": 4, "band_gap_eV": 4.76, "band_gap_with_spin_orbit_eV": 4.74, "magnetic_order": "none"}, "notes_on_the_results": {"notes": ["With 2% less and more volume (steps of 0.02 in ln V), and the shape and atoms relaxed, the pressure changes by +2.32 and −2.12 GPa, which is a bulk modulus of 111 GPa. Each 1% of volume changes a by 0.40% and c by 0.20%.", "The r²SCAN gap changes by +73 meV when squeezed and by −79 meV when stretched, so dE/d ln V is −3.81 eV and dE/dP is 34.3 meV per GPa.", "The least direct gap changes by +53 meV when squeezed and by −62 meV when stretched. Those make no single slope. The squeezed side alone gives a dE/d ln V of −2.63 eV and the stretched side −3.09, and neither counts as a result."]}, "run_times": {"this_property": ["r²SCAN relaxation in a fixed cell, 5 runs (23 atoms, 180 k-points): from 13 s (1 step) to 32 s (5 steps) on 16 vCPUs (AMD EPYC), summing to 1.9 min.", "r²SCAN single point with band energies, 3 runs (23 atoms, 36 k-points, bands at 16 k-points): 19 to 34 s each on 4 vCPUs, summing to 72 s.", "Together these used 34 vCPU-minutes."]}}